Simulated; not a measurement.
{"formula": "RuO2", "space_group": "Pa-3", "property": "relaxed structure and ground state", "method": {"name": "r²SCAN", "program": "dft", "in_general": "The crystal is relaxed with density functional theory in a plane-wave PAW code, using r²SCAN, a meta-GGA functional, with spin. DFT starts from a learned potential's guess (PET-MAD or PET-OMat) where that lies near the starting structure, and from the starting structure too where the guess goes far. A few collinear magnetic orders are tried wherever a moment survives, and the relaxation keeps the starting symmetry unless such an order lowers it. All this is at 0 K, for perfectly ordered crystals, without zero-point energy, spin–orbit coupling, a Hubbard U or long-range dispersion forces.", "caveats": ["The ground state's runs didn't search the filling of the open d or f shell, so a state of lower energy, perhaps with a gap, may have been missed."]}, "structure": {"cell": {"a": 4.848}, "sites": [["Ru", "4a", 0, 0, 0], ["O", "8c", 0.3503, 0.3503, 0.3503]], "relaxed_in": "r²SCAN", "starting_structure": "a calculated one from the Materials Project", "before_relaxation": {"space_group": "Pa-3", "cell": {"a": 4.842}, "sites": [["Ru", "4a", 0, 0, 0], ["O", "8c", 0.3509, 0.3509, 0.3509]]}}, "values": {"volume_Å3_per_atom": 9.49, "density_g_per_cm3": 7.76, "formation_energy_eV_per_atom": -1.12, "cohesive_energy_eV_per_atom": 5.11, "band_gap_eV": 0.0, "magnetic_order": "antiferromagnetic", "net_spin_moment_μB_per_formula_unit": 0.0, "largest_atomic_spin_moment_μB": 0.57}, "notes_on_the_results": {"notes": ["Relaxed RuO₂: space group Pa-3, 12 atoms in the primitive cell, 9.49 Å³ per atom, 7.76 g/cm³", "Neighbours: Ru has 6 O at 1.98 Å [RuO₆ octahedron, angles 82 to 98°]. O has 3 Ru at 1.98 Å. The shortest Ru–Ru distance is 3.43 Å.", "Formation energy: −1.120 eV per atom, from hcp Ru (space group P6_3/mmc) and O₂ molecules.", "Magnetism: antiferromagnetic, with no net moment. Spins are opposed in 2/3 of the Ru–Ru pairs at 3.43 Å and in none at 4.85 Å. The spins form alternating (100) layers, 2.4 Å apart. The moments within atomic spheres, whose radii are about 0.4 of each atom's shortest bond and so grow with it, are Ru ±0.57 μB.", "This is the lowest state found from nine collinear starts. On the structure relaxed from parallel spins, rougher runs with fewer k-points give the states these energies in meV per Ru, by the share of Ru–Ru pairs that are opposed: this order (2/3 at 3.42 Å and none at 4.84 Å), −2.1; parallel on Ru (0.3 μB on only 1/4 of the Ru), 0.0; no moments, 0. With each relaxed and with the full k-points, this state lies 5.9 meV per Ru below the state without moments.", "Band gap (r²SCAN): none, so it is a metal. The density of states at the Fermi level, averaged over about 0.1 eV, is 0.41 per eV per atom."]}, "run_times": {"this_calculation": ["r²SCAN single point, 7 runs (12 atoms): from 3 s (256 k-points, light settings) to 40 s (250 k-points, spin-polarised, light settings) on 4 vCPUs, summing to 97 s.", "r²SCAN single point, 6 runs (spin-polarised): from 14 s (12 atoms, 250 k-points, light settings) to 73 s (12 atoms, 700 k-points) on 16 vCPUs (AMD EPYC), summing to 4.4 min.", "r²SCAN relaxation, 3 runs (12 atoms, 432 k-points): from 5 s (4 steps) to 2.6 min (spin-polarised, 5 steps) on 16 vCPUs (AMD EPYC), summing to 2.9 min.", "r²SCAN single point with band energies (12 atoms, 700 k-points, bands at 534 k-points, spin-polarised): 62 s on 16 vCPUs (AMD EPYC).", "Together these used 2.3 vCPU-hours."]}}